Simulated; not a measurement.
{"formula": "RhCuSn4", "space_group": "I4/mcm", "property": "electric field gradients and quadrupole couplings", "method": {"name": "r²SCAN", "program": "dft", "known_error": "In our tests on 74 crystals, 83 quadrupole couplings of various elements lay typically 10% from the measured ones, and within 25% four times in five, though small ones can be far off."}, "notes": ["The gradients are for atoms at rest. Vzz is the tensor's principal value of largest size. A coupling is the size of eQVzz/h, for the isotope's tabulated quadrupole moment Q (Stone, IAEA, INDC(NDS)-0833, 2021).", "Spin–orbit coupling is left out, which can move the gradients at and beside Sn. In our tests it moved some heavy elements' by next to nothing, and Bi's in Bi₂Se₃ by over half.", "The remaining notes are on the crystal's structure and ground state.", "r²SCAN puts grey tin, the reference for Sn, about 0.1 eV per atom too far below white tin, the metal (against the real difference in Mehl et al., arXiv:2010.07168). So a metal's formation energy can be about 0.1 eV too high for each Sn atom, as our fit to measured intermetallics also finds, with a wide scatter. That changes its energy above the hull only where elemental Sn is a competing phase."], "caution": "Some of these results are doubtful; see the notes after them.", "values": {"sites": {"Rh": {"Vzz_1e21_V_per_m2": -1.63, "asymmetry": 0.0}, "Cu": {"Vzz_1e21_V_per_m2": -3.74, "asymmetry": 0.0, "Vzz_axis": "along c (towards a neighbouring Rh)", "isotope": "63Cu", "quadrupole_coupling_size_MHz": 19.9, "highest_NQR_line_MHz": 9.96}, "Sn": {"Vzz_1e21_V_per_m2": -5.15, "asymmetry": 0.79}}}, "structure": {"cell": {"a": 6.607, "c": 11.2}, "sites": [["Rh", "4a", 0, 0, 0.25], ["Cu", "4c", 0, 0, 0], ["Sn", "16l", 0.1596, 0.6596, 0.133]], "relaxed_in": "r²SCAN", "starting_structure": "a calculated one from the Alexandria database"}, "ground_state": {"method": "r²SCAN", "program": "dft", "energy_above_hull_meV_per_atom": 79, "magnetic_order": "none"}, "notes_on_the_results": {"notes": ["By Löwdin's projections, Cu's d orbitals hold 9.78 electrons, and dxy + dx²−y² − (dxz + dyz)/2 − dz² is 0.00, with z along the axis of Vzz. These counts move charge from anions to cations, so they compare only between sites with like neighbours, and to about 0.03 electron. A positive imbalance makes Vzz more positive, but uneven p orbitals, which aren't counted, often outweigh it.", "At Rh and Sn, a coarser mesh of k-points may change the gradient by up to a quarter, or by 0.04 × 10²¹ V/m² where it is small."]}, "run_times": {"this_property": ["r²SCAN single point with electric field gradients (12 atoms, 800 k-points): 26 s on 16 vCPUs (Intel Xeon).", "r²SCAN single point with electric field gradients (12 atoms, 432 k-points): 53 s on 4 vCPUs (Intel Xeon).", "r²SCAN single point (12 atoms, 432 k-points): 92 s on 4 vCPUs (Intel Xeon).", "Together these used 17 vCPU-minutes."]}}